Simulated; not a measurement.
{"property": "binding energies and charge levels of a defect pair", "host": "hafnon, HfSiO₄", "formula": "HfSiO4", "space_group": "I4_1/amd", "defect": "La on a site of Hf next to La on a site of Hf", "symbol": "La_Hf–La_Hf", "method": "The defects' values and the gaps are calculated by DFT, and not measured. The main ones are the hybrid HSE06's, with PBE0's and r²SCAN's beside them where those were obtained. The program is the DFT code, a plane-wave PAW code, at 420 eV, with one mean-value k-point in each supercell. In every functional the cell is held at r²SCAN's lattice, and the host's sites and the distances between them are r²SCAN's. At each charge r²SCAN relaxed many starts in the small cell (sites, bonds made or broken, spins and random moves), and the best of those in the main cell. HSE06 then relaxed the best few at the charges that might be stable, with further starts where a carrier might settle on one atom. PBE0, whose gap is wider, relaxed HSE06's lowest states again. Charged cells have Kumagai and Oba's correction (Phys. Rev. B 89, 195205), by our own code, with the static permittivity. Band edges are the perfect crystal's in the same functional, a hybrid's from a coarse mesh plus r²SCAN's change to a fine one, and they aren't shifted to the measured gap. As a check of the size, r²SCAN's lowest structures were relaxed again in the large cell. There is no spin–orbit coupling, dispersion term or vibrational energy. Each run's spin is collinear and fixed. Open shells with no net spin were tried only on dangling bonds in a covalent crystal, or where some moments had turned over by themselves. Holes on separate anions were mostly tried only with parallel spins, so their net spin is undecided.", "known_error": "Against 60 measured levels of pairs, most of them in Si and none a deep one in an oxide, this method's HSE06 missed by 0.09 eV on average and by at most 0.42, so close levels or spins may be in the wrong order, and 14 of the 60 came out metastable or at or beyond a band's edge. Against 18 measured binding energies HSE06 missed by 0.21 eV on average and by at most 0.74, nearly always binding too strongly. Other functionals' values weren't checked against measurements. Levels in wide-gap oxides and nitrides are probably less sure, since they move with the share of exact exchange. The large cell moved about 95% of r²SCAN's levels and bindings by 0.09 eV or less, though it tends to move a layered host's further. Searching 61 defects again, with three times the random moves, found a lower state in HSE06 for 5 of them, by 0.2 to 0.5 eV, and at 7 of 183 stable charges.", "definitions": "The two parts are nearest neighbours of their kinds of site, and an interstitial lies beside its partner or on an atom beside it. A binding energy is the separate parts' energy less the pair's, so it's positive where they attract. At a fixed charge the parts share it in the cheapest way that their counted states allow, which may leave a hole (h⁺) or an electron (e⁻) to the crystal. At a given Fermi level each has its own stable charge, and electrons come and go at that level. A neutral defect is the lowest of its neutral state and its charged ones with their carriers given to the crystal, at the band's edge or self-trapped. Each charge has the lowest sites, shape and spin that were found for it, so a level may join states on unlike sites. Levels are thermodynamic. Stable charges, structures and unlabelled values are HSE06's. A level at or just beyond an edge is of a localised state, and may lie inside the real gap, above all where HSE06's is too narrow. Another functional's values are for the same charges, from its own valence band, and may lie outside its own gap. They're left out where no such state was obtained in it, or its lowest isn't counted. A state isn't counted if a carrier has over 30% of its weight spread on the far half of the atoms, so shallow, hydrogen-like levels are missing, and such a donor or acceptor shows as charged across the gap. Nor is one in which the host breaks down at an extreme charge, by joining its anions with more holes than the parts bring or by further atoms leaving their sites, though most that have a milder charge's shape do count, as do most pairs with v_O at +2. Such states weren't searched in full. A state's energy is its cell's less the perfect cell's, with its electrons exchanged at the valence band's top and no reservoir for its atoms. Its nearest atoms are in Å from its middle. An atom's moment is the spin in its share of the cell, which can be a neighbour's dangling bond's. A small v is a vacancy.", "notes_with_values_in_HSE06_unless_they_name_another_method": ["Some of these results are doubtful; see the notes after them."], "band_gap_eV": {"HSE06": 7.24, "PBE0": 8.02, "r2SCAN": 6.0}, "binding_energies": {"at_fixed_charge": [{"reaction": "La_Hf(0) + La_Hf(+1) → La_Hf–La_Hf(+1)", "binding_eV": {"HSE06": -0.03, "PBE0": -0.06}}, {"reaction": "La_Hf(0) + La_Hf(0) → La_Hf–La_Hf(0)", "binding_eV": {"HSE06": 0.0, "PBE0": -0.03, "r2SCAN": 0.14}}, {"reaction": "La_Hf(-1) + La_Hf(0) → La_Hf–La_Hf(-1)", "binding_eV": {"HSE06": 0.03, "PBE0": 0.0, "r2SCAN": 0.12}}, {"reaction": "La_Hf(-1) + La_Hf(-1) → La_Hf–La_Hf(-2)", "binding_eV": {"HSE06": -0.27, "PBE0": -0.27, "r2SCAN": -0.27, "r2SCAN_in_the_large_cell": -0.24}}], "by_fermi_level_in_HSE06": [{"fermi_level": "the valence band's top", "reaction": "La_Hf(+1) + La_Hf(+1) + e⁻ → La_Hf–La_Hf(+1)", "binding_eV": {"HSE06": -0.36}}, {"fermi_level": "mid-gap", "reaction": "La_Hf(-1) + La_Hf(-1) → La_Hf–La_Hf(-2)", "binding_eV": {"HSE06": -0.27}}, {"fermi_level": "the conduction band's bottom", "reaction": "La_Hf(-1) + La_Hf(-1) → La_Hf–La_Hf(-2)", "binding_eV": {"HSE06": -0.27}}], "between_neutral_defects_in_HSE06": {"binding_eV": {"HSE06": 0.0}, "with_their_carriers_in_the_crystal": []}}, "stable_charges_in_HSE06": [1, 0, -1, -2], "charge_transition_levels": [{"transition": "(+1/0)", "above_valence_band_eV": {"HSE06": 0.3, "PBE0": 0.67}, "below_conduction_band_in_HSE06_eV": 6.94}, {"transition": "(0/-1)", "above_valence_band_eV": {"HSE06": 0.48, "PBE0": 0.87, "r2SCAN": 0.15}, "below_conduction_band_in_HSE06_eV": 6.76}, {"transition": "(-1/-2)", "above_valence_band_eV": {"HSE06": 0.82, "PBE0": 1.17, "r2SCAN": 0.51, "r2SCAN_in_the_large_cell": 0.53}, "below_conduction_band_in_HSE06_eV": 6.42}], "parts_alone": {"La_Hf": {"stable_charges_in_HSE06": [1, 0, -1], "charge_transition_levels": [{"transition": "(+1/0)", "above_valence_band_eV": {"HSE06": 0.33, "PBE0": 0.71, "r2SCAN": -0.12}, "below_conduction_band_in_HSE06_eV": 6.91}, {"transition": "(0/-1)", "above_valence_band_eV": {"HSE06": 0.52, "PBE0": 0.9, "r2SCAN": 0.12}, "below_conduction_band_in_HSE06_eV": 6.72}]}}, "states": [{"method": "HSE06", "charge": 2, "stable_for_fermi_levels_eV": null, "net_spin_μB": 4, "structure": "One La lies on an 8-fold site of Hf, with 8 O at 2.25 to 2.49 Å. One La lies on an 8-fold site of Hf, with 8 O at 2.25 to 2.49 Å. Those two atoms are 3.74 Å apart. Its largest moments, in μB, are 0.74 on O, 0.60 on O, 0.57 on O, 0.32 on O, 0.27 on O and 0.24 on O.", "energy_eV": {"HSE06": 18943.594}, "of_which_Kumagai_Oba_correction_eV": 0.372}, {"method": "HSE06", "charge": 1, "stable_for_fermi_levels_eV": [0.0, 0.3], "net_spin_μB": 3, "structure": "One La lies on an 8-fold site of Hf, with 8 O at 2.26 to 2.50 Å. One La lies on an 8-fold site of Hf, with 8 O at 2.26 to 2.48 Å. Those two atoms are 3.73 Å apart. Its largest moments, in μB, are 0.60 on O, 0.59 on O, 0.27 on O, 0.27 on O, 0.27 on O and 0.20 on O.", "energy_eV": {"HSE06": 18943.505}, "of_which_Kumagai_Oba_correction_eV": 0.126, "nearest_atoms": ["La -1.70 -0.01 0.76", "La 1.70 0.01 -0.76", "O 3.93 -0.05 -1.13", "O -3.93 -0.03 1.11", "O -1.61 -2.28 0.36", "O 1.62 -2.27 -0.38", "O 0.55 0.07 1.31", "O -0.56 0.04 -1.33", "O -1.69 1.21 2.87", "O 1.65 1.22 -2.87", "O -1.64 -1.34 2.82", "O 1.62 2.44 -0.44", "O -1.57 2.43 0.42", "O 1.65 -1.34 -2.84", "O 3.01 -0.03 1.36", "O -3.01 -0.01 -1.38", "O -1.86 4.75 -0.06", "O 1.30 4.76 0.03", "O -2.79 6.49 -1.17", "O 0.46 6.52 1.17"], "next_state_found": {"method": "HSE06", "higher_by_eV": {"HSE06": 0.13}, "net_spin_μB": 3, "structure": "One La lies on an 8-fold site of Hf, with 8 O at 2.27 to 2.47 Å. One La lies on an 8-fold site of Hf, with 8 O at 2.26 to 2.57 Å. Those two atoms are 3.74 Å apart. Its largest moments, in μB, are 0.57 on O, 0.52 on O, 0.37 on O, 0.34 on O, 0.30 on O and 0.24 on O."}}, {"method": "HSE06", "charge": 0, "stable_for_fermi_levels_eV": [0.3, 0.48], "net_spin_μB": 2, "structure": "One La lies on an 8-fold site of Hf, with 8 O at 2.26 to 2.48 Å. One La lies on an 8-fold site of Hf, with 8 O at 2.27 to 2.52 Å. Those two atoms are 3.74 Å apart. Its largest moments, in μB, are 0.56 on O, 0.35 on O, 0.31 on O, 0.17 on O and 0.15 on O.", "energy_eV": {"HSE06": 18943.804}, "of_which_Kumagai_Oba_correction_eV": 0, "nearest_atoms": ["La 1.71 0.03 -0.76", "La -1.71 -0.03 0.76", "O 3.93 -0.03 -1.15", "O -3.95 -0.01 1.10", "O -1.61 -2.30 0.36", "O 0.55 0.06 1.30", "O -1.61 2.25 0.34", "O 1.62 -2.26 -0.39", "O -0.57 -0.02 -1.35", "O -1.66 -1.32 2.83", "O -1.68 1.27 2.83", "O 1.57 2.45 -0.45", "O 1.64 1.25 -2.88", "O 1.63 -1.30 -2.84", "O 3.02 0.00 1.34", "O -3.02 -0.02 -1.39", "O 1.87 4.79 0.02", "O 2.82 6.51 1.15"], "next_state_found": {"method": "HSE06", "higher_by_eV": {"HSE06": 0.13}, "net_spin_μB": 2, "structure": "One La lies on an 8-fold site of Hf, with 8 O at 2.26 to 2.57 Å. One La lies on an 8-fold site of Hf, with 8 O at 2.28 to 2.47 Å. Those two atoms are 3.75 Å apart. Its largest moments, in μB, are 0.52 on O, 0.38 on O, 0.34 on O, 0.20 on O and 0.13 on O."}}, {"method": "HSE06", "charge": -1, "stable_for_fermi_levels_eV": [0.48, 0.82], "net_spin_μB": 1, "structure": "One La lies on an 8-fold site of Hf, with 8 O at 2.27 to 2.50 Å. One La lies on an 8-fold site of Hf, with 8 O at 2.27 to 2.51 Å. Those two atoms are 3.74 Å apart. Its largest moments, in μB, are 0.27 on O, 0.25 on O, 0.12 on O and 0.11 on O.", "energy_eV": {"HSE06": 18944.289}, "of_which_Kumagai_Oba_correction_eV": 0.145, "nearest_atoms": ["La 1.71 0.00 -0.77", "La -1.71 0.00 0.77", "O 3.95 0.00 -1.12", "O -3.95 0.00 1.12", "O -1.61 -2.28 0.38", "O 1.60 2.28 -0.38", "O 1.62 -2.27 -0.38", "O -1.63 2.27 0.37", "O 0.56 0.01 1.32", "O -0.56 -0.01 -1.32", "O -1.65 -1.29 2.84", "O 1.65 1.29 -2.84", "O -1.66 1.29 2.84", "O 1.65 -1.29 -2.85", "O 3.03 0.00 1.36", "O -3.03 0.00 -1.37"]}, {"method": "HSE06", "charge": -2, "stable_for_fermi_levels_eV": [0.82, 7.24], "net_spin_μB": 0, "structure": "One La lies on an 8-fold site of Hf, with 8 O at 2.30 to 2.52 Å. One La lies on an 8-fold site of Hf, with 8 O at 2.31 to 2.52 Å. Those two atoms are 3.66 Å apart.", "energy_eV": {"HSE06": 18945.111}, "of_which_Kumagai_Oba_correction_eV": 0.531, "nearest_atoms": ["La 1.67 0.00 -0.73", "La -1.67 0.00 0.73", "O -0.54 -0.02 -1.36", "O 0.54 0.02 1.36", "O -3.95 0.00 1.12", "O 3.95 0.00 -1.12", "O 1.62 2.29 -0.38", "O -1.61 -2.29 0.38", "O 1.64 -2.29 -0.38", "O -1.63 2.29 0.38", "O 1.67 1.30 -2.84", "O -1.67 -1.30 2.84", "O -1.68 1.30 2.84", "O 1.68 -1.30 -2.85", "O 3.06 0.00 1.37", "O -3.06 0.01 -1.37"]}], "search": {"charges_tried": [-4, -3, -2, -1, 0, 1, 2], "r2SCAN_relaxations_in_the_small_cell": 240, "r2SCAN_relaxations_in_the_main_cell": 12, "HSE06_relaxations": 29}, "host_crystal": {"lattice": "relaxed in r²SCAN", "primitive_cell_Å": ["3.2908 3.2908 2.9857", "-3.2908 -3.2908 2.9857", "3.2908 -3.2908 -2.9857"], "atoms_Å": ["Hf 0.0000 -1.6454 0.7464", "Hf 3.2908 -1.6454 2.2393", "Si 3.2908 -1.6454 -0.7464", "Si 0.0000 -1.6454 3.7321", "O 3.2908 -2.8605 -1.8219", "O 0.0000 -0.4302 4.8076", "O 1.2151 -1.6454 2.6566", "O 2.0756 -1.6454 0.3291", "O 0.0000 -3.7210 1.1637", "O 3.2908 0.4302 1.8219", "O -1.2151 -1.6454 2.6566", "O 4.5059 -1.6454 0.3291"], "static_permittivity_in_r2SCAN_xx_yy_zz": [11.6, 11.6, 11.6], "supercells": {"small": {"atoms": 96, "nearest_image_Å": 11.1}, "main": {"atoms": 180, "nearest_image_Å": 13.7, "matrix": [[3, 1, 1], [-1, 0, 2], [-2, -3, -2]], "k_point": [0.23, -0.23, 0.25]}, "large": {"atoms": 360, "nearest_image_Å": 15.9}}}, "notes_on_the_results": {"notes_with_values_in_HSE06_unless_they_name_another_method": ["As the cell gives it, La_Hf would also take the charge -3 within 0.3 eV of the conduction band. That isn't counted, as those electrons may be the host's own, and so may those of any level as near to that band.", "La_Hf(-5) has a state in which atoms of the host have left their sites to take the further electrons, which isn't counted. It would lie under the more positive charges for a Fermi level above 7.21 eV.", "La_Hf(-4) has a state in which atoms of the host have left their sites to take the further electrons, which isn't counted. It would lie under the more positive charges for a Fermi level above 7.14 eV."]}, "run_times": ["search of many r²SCAN relaxations, four at a time, in the small cell, 8 runs (96 atoms): 634 to 1,909 s each on 16 vCPUs (AMD EPYC).", "r²SCAN relaxation, in the main cell, 13 runs: 76 to 327 s each on 8 vCPUs (AMD EPYC).", "HSE06 band edges, in the primitive cell (12 atoms): 20 s on 32 vCPUs (AMD EPYC).", "r²SCAN band edges, in the primitive cell, 2 runs (12 atoms): 6 to 15 s each on 32 vCPUs (AMD EPYC).", "HSE06 relaxation, in the main cell, 30 runs: 7 to 50 s each on one H100.", "r²SCAN relaxation, in the large cell, 5 runs: 5 to 14 s each on one H100.", "PBE0 relaxation, in the main cell, 6 runs: 6 to 43 s each on one H100.", "PBE0 band edges, in the primitive cell (12 atoms): 15 s on 32 vCPUs (AMD EPYC)."]}